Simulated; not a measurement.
{"formula": "NiPtCuSn", "space_group": "Pmmm", "property": "Mössbauer parameters", "of": {"nucleus": "119Sn"}, "method": {"name": "r²SCAN", "program": "dft", "known_error": "In our tests its isomer shifts missed 27 measured ones by 0.12 mm/s on average, and its splittings were typically a quarter off, and too large for tin(II)."}, "notes": ["The parameters are for atoms at rest. Velocities are for the γ ray of 23.87 keV. The splitting has the sign of eQVzz, for the excited level's tabulated quadrupole moment Q of −132 mb (Stone, IAEA, INDC(NDS)-0833, 2021).", "The isomer shift is against CaSnO₃ or SnO₂, from the density at the nucleus by a straight line that is fitted to the measured shifts of 27 sites. How well it ranks similar crystals hasn't been tested.", "Spin–orbit coupling is left out, which can move the gradients at and beside Pt and Sn. In our tests it moved some heavy elements' by next to nothing, and Bi's in Bi₂Se₃ by over half."], "values": {"sites": {"Sn": {"isomer_shift_mm_per_s": 1.37, "quadrupole_splitting_mm_per_s": 0.36, "Vzz_1e21_V_per_m2": -4.37, "asymmetry": 0.09, "Vzz_axis": "along b"}}}, "structure": {"cell": {"a": 3.77, "b": 3.814, "c": 3.974}, "sites": [["Ni", "1a", 0, 0, 0], ["Pt", "1d", 0.5, 0, 0.5], ["Cu", "1g", 0, 0.5, 0.5], ["Sn", "1f", 0.5, 0.5, 0]], "relaxed_in": "r²SCAN", "starting_structure": "a calculated one from the Alexandria database"}, "ground_state": {"method": "r²SCAN", "program": "dft", "energy_above_hull_meV_per_atom": 82, "magnetic_order": "none"}, "notes_on_the_results": {"notes": ["By Löwdin's projections, Sn's valence shell holds 1.45 s and 2.97 p electrons, of which the p orbital along the axis of Vzz holds 1.00 electrons, and the two across it 0.99 each on average. These counts move charge from anions to cations, so they compare only between sites with like neighbours, and to about 0.03 electron. In our tests an imbalance of under 0.2 electron followed the gradient poorly. In a few test crystals an s electron was worth about +3.6 mm/s of shift, and a p electron −0.4."]}, "run_times": {"this_property": ["r²SCAN single point with electric field gradients, 2 runs (4 atoms): 26 s (6,720 k-points) and 65 s (16,800 k-points) on 16 vCPUs (Intel Xeon).", "r²SCAN single point (4 atoms, 3,718 k-points): 68 s on 4 vCPUs (Intel Xeon).", "Together these used 29 vCPU-minutes."]}}